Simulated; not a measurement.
{"formula": "Zn2GaTaN4", "space_group": "Pmn2_1", "property": "Bader charges", "method": {"name": "r²SCAN, with Bader's analysis of the density", "program": "our DFT code", "known_error": "In our tests on over 100 crystals, our DFT code's and VASP's mean charges of an element differed by 0.01 e in the median, and by about 0.3 e at most, in perchlorates, where our DFT code's match a calculation with all the electrons."}, "notes": ["A Bader charge is not an oxidation state: in a salt it's usually smaller, and in an alloy it also counts how the atoms share the space.", "Our own script averages the atoms' charges, and gives any maximum of the density on a bond between two like atoms of a non-metal or metalloid to those atoms.", "The values leave out spin–orbit coupling.", "The remaining notes are on the crystal's structure and ground state.", "The gap in r²SCAN is typically 20 to 30% too narrow, by our tests."], "values": {"mean_charges_e": {"Zn": 1.13, "Ga": 1.67, "Ta": 2.51, "N": -1.61}, "mean_basin_volumes_Å3": {"Zn": 10.7, "Ga": 9.3, "Ta": 11.6, "N": 13.9}}, "structure": {"cell": {"a": 6.546, "b": 5.661, "c": 5.277}, "sites": [["Zn", "4b", 0.2498, 0.1685, 0], ["Ga", "2a", 0, 0.6732, -0.0002], ["Ta", "2a", 0, 0.3335, 0.5006], ["N", "2a", 0, 0.3498, 0.134], ["N", "2a", 0, 0.6536, 0.6306], ["N", "4b", 0.2503, 0.1735, 0.6117]], "relaxed_in": "r²SCAN", "starting_structure": "a calculated one from the Alexandria database"}, "ground_state": {"method": "r²SCAN", "program": "our DFT code", "energy_above_hull_meV_per_atom": 2, "magnetic_order": "none"}, "run_times": {"this_property": ["Our DFT code, r²SCAN single point with Bader charges (16 atoms, 200 k-points): 37 s on 4 vCPUs (AMD EPYC)."]}}